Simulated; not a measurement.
{"formula": "SrFePtO6", "space_group": "P312", "property": "orbital make-up of the electronic states", "method": {"name": "r²SCAN, with Löwdin's projections of the states", "program": "our DFT code", "known_error": "In our tests on 61 crystals, our DFT code and VASP agreed within 0.05 eV on a centre and 1 point on a share nine times in ten, but another choice of orbitals often changes a share by 10 to 60% of itself, and typically moves a centre by 0.1 eV, or by 0.3 for an early metal's d and 0.7 for a metal's p."}, "notes": ["Our DFT code projects the states on free atoms' orbitals, made orthogonal by Löwdin's method, and our own script averages over energy, so counts and shares are approximate.", "A shell's centre is the mean energy of the middle 80% of its filled states, over all its element's atoms, and its marks are the means around their 10% and 90% points. Its count includes its share of the bonds, so a formally empty shell has one too.", "What a shell has below the lowest energy that is counted, as in the 2s bands of N, O and F, is left out, so its count can be short.", "Energies are from the valence-band top, and states are counted down to −12 eV. A shell may have gaps between its marks, so its centre is a mean and needn't be a level. Weight in a distant band can pull a mark far out, and the centre too.", "The shares of the highest filled and the lowest empty state are means over any states that are degenerate with them. Those within 0.3 eV can differ, since a flatter band nearby can outweigh that state.", "The rest of the states lies in shells that aren't named, such as most elements' outer s, or in no orbital, as between the atoms. Most metals' empty p shells aren't projected on, so their neighbours' counts and shares take in part of that weight.", "The empty d shell of Sr is projected on for the shares, and not for the counts.", "The d shell of Sr is wide enough to take in part of the neighbours' states, so its weight in the filled states can be too high.", "These states are calculated without spin–orbit coupling, which would split Pt 5d, and could mix or swap the make-up of the band edges.", "The remaining notes are on the crystal's structure and ground state.", "With spin–orbit coupling a gap in r²SCAN is usually too narrow, so it needn't be nearer the real one than the gap without.", "r²SCAN can choose the wrong magnetic order, or give one to a crystal that really has none."], "caution": "The crystal's structure or ground state is in some doubt; see the notes after the results.", "values": {"filled_shells": {"Fe 3d": {"electrons_per_atom": 5.7, "centre_eV": -4.29, "lower_mark_eV": -6.6, "upper_mark_eV": -1.3}, "Pt 5d": {"electrons_per_atom": 7.3, "centre_eV": -4.47, "lower_mark_eV": -6.7, "upper_mark_eV": -0.4}, "O 2p": {"electrons_per_atom": 4.9, "centre_eV": -3.22, "lower_mark_eV": -6.3, "upper_mark_eV": -0.9}}, "shares_within_0.3_eV_of_the_valence_band_top_percent": {"O 2p": 61, "Pt 5d": 30, "Fe 3d": 6, "Sr 4d": 1, "the rest": 2}, "shares_within_0.3_eV_of_the_conduction_band_bottom_percent": {"O 2p": 63, "Pt 5d": 30, "Fe 3d": 4, "Sr 4d": 1, "the rest": 2}, "shares_of_the_highest_filled_state_percent": {"O 2p": 63, "Pt 5d": 31, "Fe 3d": 3, "Sr 4d": 1, "the rest": 2}, "shares_of_the_lowest_empty_state_percent": {"O 2p": 62, "Pt 5d": 31, "Fe 3d": 3, "Sr 4d": 1, "the rest": 2}}, "structure": {"cell": {"a": 5.059, "c": 5.377}, "sites": [["Sr", "1a", 0, 0, 0], ["Fe", "1d", "1/3", "2/3", 0.5], ["Pt", "1f", "2/3", "1/3", 0.5], ["O", "6l", 0.0181, 0.3837, 0.6938]], "relaxed_in": "r²SCAN", "starting_structure": "a calculated one from the Alexandria database"}, "ground_state": {"method": "r²SCAN", "program": "our DFT code", "energy_above_hull_meV_per_atom": 51, "magnetic_order": "antiferromagnetic", "kind_of_order_is_decided_in_this_method": false}, "notes_on_the_results": {"notes": ["The remaining notes are on the crystal's structure and ground state.", "The magnetic order is undecided, since the states that were compared may fill their orbitals differently.", "In its magnetic order, a distortion strains the crystal by up to 0.9% and shifts atoms by up to 0.01 Å, which is averaged out in the structure that is given.", "Without a U, the gap in r²SCAN of a compound with moments on an open d shell can be several times too narrow."]}, "run_times": {"this_property": ["Our DFT code, r²SCAN single point with density of states, 2 runs (18 atoms, 175 k-points, 768-point k-mesh for the density of states, spin-polarised): 3.1 to 3.5 min each on 16 vCPUs (AMD EPYC).", "Of these, the runs added for the analysis of the shells (methods run: r²SCAN) used 49 vCPU-minutes.", "Of these, the runs added for the analysis of the band edges (methods run: r²SCAN) used 56 vCPU-minutes.", "A calculation may also rest on runs that weren't added for it."]}}